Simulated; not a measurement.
{"formula": "CsYCdSe3", "space_group": "Cmcm", "property": "an insulator's quasiparticle gap, as photoemission measures it", "method": {"name": "G₀W₀, starting from the crystal as relaxed in r²SCAN+rVV10", "program": "dft", "settings": {"start": "r²SCAN"}, "as_run": ["G₀W₀ from r²SCAN, by the DFT code, on the structure that r²SCAN+rVV10 relaxed in the DFT code, with the screening's full dependence on frequency and without spin–orbit coupling or phonons."], "by_quantity": ["band gap, least direct gap: G₀W₀ from r²SCAN"], "in_general": "One step of many-body perturbation theory corrects a starting functional's band edges for screened exchange and correlation. Excitons, phonons and spin–orbit coupling, which usually lower absorption edges, are left out. Started from r²SCAN it averaged 0.1 eV above 24 simple solids' measured gaps, and started from HSE06 0.3, scattering by 0.2. From r²SCAN, shallow filled d levels left gaps too narrow, by 1.4 eV in CuCl and 0.5 in ZnO, probably partly because our basis is incomplete. The DFT code calculates the quasiparticle levels. Our own scripts extrapolate them in plane waves and k-points, interpolate the corrections onto the crystal's denser bands, and for heavy atoms may estimate spin–orbit coupling from its effect in r²SCAN."}, "notes": ["G₀W₀ from r²SCAN, by the DFT code, on the structure that r²SCAN+rVV10 relaxed in the DFT code, with the screening's full dependence on frequency and without spin–orbit coupling or phonons."], "values": {"band_gap_by_G₀W₀_from_r²SCAN_in_eV": 3.74, "least_direct_gap_by_G₀W₀_from_r²SCAN_in_eV": 3.74, "excess_of_the_least_direct_gap_over_the_band_gap_by_G₀W₀_from_r²SCAN_in_eV": 0}, "structure": {"cell": {"a": 4.247, "b": 15.82, "c": 11.094}, "sites": [["Cs", "4c", 0, 0.2571, 0.25], ["Y", "4a", 0, 0, 0], ["Cd", "4c", 0, 0.5431, 0.25], ["Se", "4c", 0, 0.9407, 0.25], ["Se", "8f", 0, 0.379, 0.5444]], "relaxed_in": "r²SCAN+rVV10", "starting_structure": "a measured one from the Crystallography Open Database"}, "notes_on_the_results": {"notes": ["Band gap by G₀W₀: 3.74 eV, direct, at Γ. In r²SCAN+rVV10 the conduction-band bottom lies elsewhere, at the zone-boundary point k = (0, 1, 0). G₀W₀ puts the band there 0.14 eV above its own bottom. Here k is in the reciprocal axes of the conventional cell.", "In r²SCAN without rVV10, G₀W₀'s two edge states lie 2.72 eV apart. With bare exact exchange in place of r²SCAN's exchange and correlation they would lie 8.9 eV apart, so screening takes back 5.2 eV. The quasiparticles' weights Z are 0.78 at the top and 0.81 at the bottom.", "Convergence: 20 k-points, with the screening and the empty bands cut off at 100 eV, give an unconverged 3.57 eV. Extrapolating the mesh, from 10 and 20 points, changes that by +0.02 eV. Extrapolating the basis, by runs with harder PAW files and cutoffs of up to 260 eV on a coarser mesh, and by a remainder that is fitted to higher cutoffs in small cells, changes it by +0.16 eV. The numerical error is about ±0.06 eV, mostly from the basis.", "Spin–orbit coupling narrows r²SCAN's gap by 0.10 eV, and with its effect on each edge G₀W₀ would give about 3.64 eV."], "on_the_method": {"caveats": ["The numerical error is about ±0.06 eV, mostly from the basis."], "uncertainty_of_the_calculation": {"band gap": "0.06 eV"}}}, "run_times": {"this_calculation": ["G₀W₀@r²SCAN quasiparticle energies with their ground state, 3 runs (12 atoms): from 46 s (4 k-points, 934 bands, 100 eV screening cutoff) to 98 s (4 k-points, 998 bands, 105 eV screening cutoff) on 4 vCPUs (AMD EPYC), summing to 4.0 min.", "G₀W₀@r²SCAN quasiparticle energies with their ground state, 2 runs (12 atoms): 42 s (4 k-points, 1,882 bands, 165 eV screening cutoff) and 50 s (20 k-points, 934 bands, 100 eV screening cutoff) on 16 vCPUs (AMD EPYC).", "G₀W₀@r²SCAN quasiparticle energies with their ground state (12 atoms, 4 k-points, 3,636 bands, 260 eV screening cutoff): 2.4 min on 60 vCPUs (AMD EPYC).", "r²SCAN+rVV10 single point with band energies (12 atoms, 24 k-points, bands at 8 k-points): 13 s on 4 vCPUs (AMD EPYC).", "r²SCAN single point, 2 runs (12 atoms): 15 s (24 k-points) and 19 s (120 k-points) on 4 vCPUs (AMD EPYC).", "r²SCAN single point with band energies (12 atoms, 24 k-points, bands at 49 k-points): 9 s on 16 vCPUs (Intel Xeon).", "r²SCAN single point with band energies (12 atoms, 24 k-points, bands at 8 k-points): 12 s on 4 vCPUs (AMD EPYC).", "r²SCAN+SOC single point with band energies (12 atoms, 24 k-points, with a search for the band edges over many further k-points): 56 s on 16 vCPUs (AMD EPYC).", "Together these used 3.5 vCPU-hours."]}}